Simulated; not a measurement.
{"formula": "Zr9Mo4O3", "space_group": "P6_3/mmc", "property": "surface energy and work function", "of": {"face": "(1 1 -2 0)", "terminations": ["half a plane of Zr, with 2 Zr at 0.10 Å beneath it as cut", "half a plane of Zr, with Mo at 0.17 Å beneath it as cut"]}, "method": {"name": "r²SCAN on a slab", "program": "dft", "known_error": "In our r²SCAN tests, work functions were 0.2 eV too low on average and up to 0.7 (37 faces of 16 crystals), and five elements' mean surface energies within 21% of measurement; compounds' are untested."}, "notes": ["The surface stress is rough: in our test on one face of a metal, it went from 0.8 to 1.9 N/m with the mesh and the thickness.", "The cut leaves half of one plane on each side, and a face that ends in a whole plane can have very different values.", "The slab's two sides differ, so its energy and stress are their means, and any pair of numbers is in the order of the terminations.", "The slab is bare and stoichiometric. A learned potential (PET-OMat) chose its cut and starting positions, from which r²SCAN relaxed it, with its middle held. A reconstruction may have been missed, and no other thickness was tried."], "structure": {"cell": {"a": 8.654, "c": 8.493}, "sites": [["Zr", "6h", 0.4539, 0.9078, 0.25], ["Zr", "12k", 0.2052, 0.4104, 0.562], ["Mo", "2a", 0, 0, 0], ["Mo", "6h", 0.1077, 0.2154, 0.25], ["O", "6g", 0.5, 0, 0]], "relaxed_in": "r²SCAN", "starting_structure": "a calculated one from the Materials Cloud three-dimensional crystals database, as copied in the data set Massive Atomic Diversity", "slab": {"atoms": 96, "thickness_A": 13.0, "surface_cell": {"a": 8.49, "b": 14.99, "gamma": 90.0}}}, "values": {"mean_surface_energy_J_per_m2": 2.08, "work_function_eV": [3.24, 3.31], "mean_tensile_surface_stress_averaged_over_directions_N_per_m": 1.9, "outer_atoms_move_out_from_slab_middle_A": [{"Zr": -0.09}, {"Zr": -0.22}]}, "ground_state": {"method": "r²SCAN", "program": "dft", "energy_above_hull_meV_per_atom": 0, "magnetic_order": "none"}, "notes_on_the_results": {"notes": ["The cut breaks 26.7 Zr–Zr (3.13 to 3.33 Å), 18.9 Zr–Mo (2.93 to 3.12 Å) and 7.9 Zr–O (2.23 to 2.33 Å) bonds per nm², for the two new faces together.", "Another cut of this face gives 2.01 J/m², as the mean of its two sides."]}, "run_times": {"this_property": ["The learned potential PET-OMat, first guess at the structure, which DFT may not use (32 atoms): 13 s on 4 vCPUs (AMD EPYC).", "The learned potential PET-OMat, screening and relaxations of candidate slabs, 4 runs: from 51 s (at most 112 atoms, 1 face) to 6.2 min (at most 112 atoms, 7 faces) on 16 vCPUs, summing to 14 min.", "r²SCAN relaxation in a fixed cell, 2 runs (64 atoms, 25 k-points, cell with vacuum): 8 s (6 steps) and 8 s (7 steps) on one H100 GPU.", "r²SCAN relaxation in a fixed cell, 4 runs (cell with vacuum): from 88 s (64 atoms, 25 k-points, 7 steps) to 4.5 min (96 atoms, 15 k-points, 6 steps) on 16 vCPUs, summing to 10 min.", "r²SCAN single point, 2 runs: 1.7 min (32 atoms, 392 k-points) and 9.4 min (64 atoms, 49 k-points, cell with vacuum) on 4 vCPUs (Intel Xeon 6975P-C).", "r²SCAN single point, 5 runs: from 49 s (64 atoms, 49 k-points, cell with vacuum) to 3.0 min (96 atoms, 28 k-points, cell with vacuum) on 16 vCPUs, summing to 8.0 min.", "r²SCAN single point, 2 runs: 5 s (32 atoms, 420 k-points) and 6 s (64 atoms, 49 k-points, cell with vacuum) on one H100 GPU.", "Together these used 9.4 vCPU-hours and 26 s of an H100.", "These runs were for 6 cuts of its faces together."]}}